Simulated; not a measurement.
{"formula": "Sc10Sn3Bi3", "space_group": "P-62m", "property": "relaxed structure and formation energy", "method": {"name": "r²SCAN", "program": "our DFT code", "known_error": "On alloys and other crystals with few anions or none in our tests, it missed measured formation enthalpies by 0.05 eV per atom and volumes by 1.5% on average. Its competing phases and elements may have used any of our builds. Put on one zero, their energies agreed within 0.13 meV per atom in nine of ten, but about one magnetic run in fifty ended in another state."}, "notes": ["A learned potential took the relaxation's first steps, and DFT finished it. No distortion of lower symmetry was looked for, except any that an order of spins or orbitals brings, so the crystal may be unstable against one.", "The values with spin–orbit coupling rest on a further run, with no atom moved and the spins started along c. All the others leave it out. In our tests on six compounds, our DFT code and VASP differed by 0.01 eV per atom on average in the coupling's effect on the formation energy.", "The hull is built from a list of measured and predicted phases of these elements, in the same method. Most of those were relaxed by a learned potential and then loosely by DFT, which in a few left the potential's cell as it was.", "In our tests the cohesive energies of 22 transition metals missed by 0.4 eV per atom on average, and a compound carries its elements' errors in proportion.", "Without spin–orbit coupling, which lowers free atoms of Tl, Pb, Bi and Po, the cohesive energy is too high.", "The states at the Fermi level are averaged over about 0.1 eV.", "A label such as Sc1 counts that element's sites, in the structure's order.", "Our list of phases has no other structure of this formula, so none was compared.", "r²SCAN puts grey tin, the reference for Sn, about 0.1 eV per atom too far below white tin, the metal (against the real difference in Mehl et al., arXiv:2010.07168). So a metal's formation energy can be about 0.1 eV too high for each Sn atom, as our fit to measured intermetallics also finds, with a wide scatter. That changes its energy above the hull only where elemental Sn is a competing phase."], "caution": "Some of these results are doubtful; see the notes after them.", "structure": {"cell": {"a": 8.535, "c": 6.054}, "sites": [["Sc", "3f", 0.2408, 0, 0], ["Sc", "3g", 0.7612, 0, 0.5], ["Sc", "4h", "1/3", "2/3", 0.2439], ["Sn", "3f", 0.6116, 0, 0], ["Bi", "3g", 0.3916, 0, 0.5]], "relaxed_in": "r²SCAN", "before_relaxation": {"source": "a calculated one from the Alexandria database", "space_group": "P-62m", "cell": {"a": 8.552, "c": 6.056}, "sites": [["Sc", "3f", 0.2386, 0, 0], ["Sc", "3g", 0.763, 0, 0.5], ["Sc", "4h", "1/3", "2/3", 0.2443], ["Sn", "3f", 0.6101, 0, 0], ["Bi", "3g", 0.3929, 0, 0.5]]}}, "values": {"formation_energy_eV_per_atom": -0.726, "energy_above_hull_meV_per_atom": 6, "cohesive_energy_eV_per_atom": 4.28, "band_gap_eV": 0.0, "states_at_fermi_level_per_eV_per_atom": 0.59, "unenhanced_sommerfeld_coefficient_mJ_per_K2_per_mol_of_atoms": 1.39, "density_g_per_cm3": 6.23, "volume_Å3_per_atom": 23.87, "magnetic_order": "ferromagnetic", "kind_of_order_is_decided_in_this_method": true, "net_moment_μB_per_formula_unit": 4.01, "formation_energy_with_spin_orbit_eV_per_atom": -0.709, "band_gap_with_spin_orbit_eV": 0.0, "states_at_fermi_level_with_spin_orbit_per_eV_per_atom": 0.58, "dimensions_of_bonding": 3, "is_polar": false, "nearest_neighbours_Å": {"Sc–Sn": 2.9, "Sc–Bi": 2.92, "Sc–Sc": 2.95}, "neighbours": {"Sc1": "3 Sn (2 at 2.90 and 1 at 3.16 Å), 2 Bi at 3.29 Å and 10 Sc (2 at 3.56, 4 at 3.63 and 4 at 3.65 Å)", "Sc2": "3 Bi (2 at 2.92 and 1 at 3.15 Å), 2 Sn at 3.29 Å and 10 Sc (2 at 3.53, 4 at 3.65 and 4 at 3.67 Å)", "Sc3": "8 Sc (2 at 2.95 to 3.10 and 6 at 3.63 to 3.67 Å), 3 Sn at 3.03 Å and 3 Bi at 3.05 Å", "Sn": "9 Sc at 2.90 to 3.29 Å and 2 Bi at 3.56 Å", "Bi": "9 Sc at 2.92 to 3.29 Å and 2 Sn at 3.56 Å"}, "lowest_mixture_of_other_formulas": [{"formula": "Sc5Bi3", "space_group": "Pnma", "share_of_atoms": 0.5, "formation_energy_eV_per_atom": -0.711, "structure_is_from": "the Materials Project"}, {"formula": "Sc5Sn3", "space_group": "P6_3/mcm", "share_of_atoms": 0.5, "formation_energy_eV_per_atom": -0.753, "structure_is_from": "the Materials Project"}], "energy_above_that_mixture_meV_per_atom": 6}, "notes_on_the_results": {"notes": ["The formation energy is relative to hcp Sc (ferromagnetic in r²SCAN, unlike the real metal; the moments lower that metal by about 40 meV per Sc atom), grey Sn and rhombohedral Bi.", "The relaxed crystal is itself among the listed phases, one from Alexandria.", "DFT often gives a metal weak moments that the real one lacks, so this one's may not be real."]}, "run_times": {"relaxation_and_ground_state": ["The learned potential PET-MAD, first guess at the structure, which DFT may not use (16 atoms): 11 s on 4 vCPUs (AMD EPYC).", "Our DFT code, r²SCAN single point, 5 runs (16 atoms): from 20 s (96 k-points, light settings) to 60 s (96 k-points, spin-polarised, light settings) on 4 vCPUs (AMD EPYC), summing to 3.5 min.", "Our DFT code, r²SCAN single point, 3 runs (spin-polarised): from 38 s (32 atoms, 48 k-points, light settings) to 44 s (16 atoms, 96 k-points, light settings) on 16 vCPUs (AMD EPYC), summing to 2.1 min.", "Our DFT code, r²SCAN relaxation, 2 runs (16 atoms, 150 k-points, 5 steps): 18 s and 51 s (spin-polarised) on 16 vCPUs (AMD EPYC).", "Our DFT code, r²SCAN single point, 2 runs (32 atoms, 48 k-points, spin-polarised, light settings): 2.2 to 2.6 min each on 16 vCPUs (AMD EPYC).", "Our DFT code, r²SCAN single point with band energies (16 atoms, 288 k-points, bands at 78 k-points, spin-polarised): 75 s on 16 vCPUs (AMD EPYC).", "Our DFT code, r²SCAN single point with density of states (16 atoms, 80 k-points, 640-point k-mesh for the density of states, spin-polarised): 40 s on 16 vCPUs (AMD EPYC).", "Our DFT code, r²SCAN+SOC single point with density of states (16 atoms, 80 k-points, 640-point k-mesh for the density of states): 1.9 min on 16 vCPUs (AMD EPYC).", "Together these used 3.4 vCPU-hours."]}}